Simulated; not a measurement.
{"formula": "BaLa2Ag2Sn2", "space_group": "R-3m", "property": "orbital make-up of the electronic states", "method": {"name": "r²SCAN, with Löwdin's projections of the states", "program": "our DFT code", "known_error": "In our tests on 61 crystals, our DFT code and VASP agreed within 0.05 eV on a centre and 1 point on a share nine times in ten, but another choice of orbitals often changes a share by 10 to 60% of itself, and typically moves a centre by 0.1 eV, or by 0.3 for an early metal's d and 0.7 for a metal's p."}, "notes": ["Our DFT code projects the states on free atoms' orbitals, made orthogonal by Löwdin's method, and our own script averages over energy, so counts and shares are approximate.", "A shell's centre is the mean energy of the middle 80% of its filled states, over all its element's atoms, and its marks are the means around their 10% and 90% points. Its count includes its share of the bonds, so a formally empty shell has one too.", "Energies are from the Fermi level, and states are counted down to −12 eV, or −17 for Ba 5p, La 5d, Sn 5s and Sn 5p. A shell may have gaps between its marks, so its centre is a mean and needn't be a level. Weight in a distant band can pull a mark far out, and the centre too.", "Densities of states are of both spins, and are converged to about 5%, except beside narrow peaks and in dips. Those at the Fermi level are averaged over about 0.1 eV, so beside a steep edge they take in its tail.", "The rest of the states lies in shells that aren't named, such as most elements' outer s, or in no orbital, as between the atoms. Most metals' empty p shells aren't projected on, so their neighbours' counts and shares take in part of that weight.", "The empty d shell of Ba is projected on for the shares, and not for the counts.", "The d shells of Ba and La are wide enough to take in part of the neighbours' states, so their weight in the filled states and at the Fermi level can be too high.", "The f shell of La is empty in the free atom, so its count is mixed in from other states, and its weight in the filled states and at the Fermi level depends much on the projection.", "These states are calculated without spin–orbit coupling, which would split Ba 5p and Sn 5p."], "caution": "The crystal's structure or ground state is in some doubt; see the notes after the results.", "values": {"filled_shells": {"Ba 5p": {"electrons_per_atom": 6.0, "centre_eV": -14.47, "lower_mark_eV": -14.5, "upper_mark_eV": -14.4}, "La 5d": {"electrons_per_atom": 2.4, "centre_eV": -2.44, "lower_mark_eV": -6.3, "upper_mark_eV": -1.0}, "La 4f": {"electrons_per_atom": 0.2, "centre_eV": -1.82, "lower_mark_eV": -5.4, "upper_mark_eV": -0.6}, "Ag 4d": {"electrons_per_atom": 9.7, "centre_eV": -5.46, "lower_mark_eV": -5.7, "upper_mark_eV": -5.0}, "Sn 5s": {"electrons_per_atom": 1.5, "centre_eV": -7.55, "lower_mark_eV": -8.2, "upper_mark_eV": -3.8}, "Sn 5p": {"electrons_per_atom": 3.4, "centre_eV": -2.1, "lower_mark_eV": -4.6, "upper_mark_eV": -1.1}}, "states_at_the_fermi_level_per_eV_per_atom": 0.095, "mean_states_per_eV_per_atom_in_ranges_from_the_fermi_level": {"−1.5 to 0 eV": 0.4, "−0.3 to 0 eV": 0.12, "0 to 0.3 eV": 0.54, "0 to 1.5 eV": 1.43}, "shares_at_the_fermi_level_percent": {"La 5d": 40, "Ba 5d": 23, "Sn 5p": 14, "La 4f": 9, "Ag 4d": 3, "Sn 5s": 1, "the rest": 10}, "states_at_the_fermi_level_per_eV_per_atom_of_its_element": {"Ba 5d": 0.16, "La 5d": 0.13, "La 4f": 0.029, "Ag 4d": 0.01, "Sn 5s": 0.002, "Sn 5p": 0.046}}, "structure": {"cell": {"a": 4.946, "c": 29.792}, "sites": [["Ba", "3a", 0, 0, 0], ["La", "6c", 0, 0, 0.14], ["Ag", "6c", 0, 0, 0.4336], ["Sn", "6c", 0, 0, 0.2553]], "relaxed_in": "r²SCAN", "starting_structure": "a calculated one from the Alexandria database"}, "ground_state": {"method": "r²SCAN", "program": "our DFT code", "energy_above_hull_meV_per_atom": 105, "magnetic_order": "none"}, "notes_on_the_results": {"notes": ["Within 1.5 eV of the Fermi level the density of states, per eV and atom and averaged over about 0.1 eV, is highest (2.90) at +1.40 eV. Within 1.5 eV of the Fermi level it is lowest (0.073) at −0.05 eV.", "The remaining notes are on the crystal's structure and ground state.", "The ground state's bands, in r²SCAN, touch or overlap only slightly, and that functional can close a real gap."]}, "run_times": {"this_property": ["Our DFT code, r²SCAN single point with density of states, 2 runs (7 atoms, 9×9×9 k-mesh, 16×16×16 k-mesh for the density of states): 31 s each on 16 vCPUs (AMD EPYC).", "Of these, the runs added for the analysis of the shells (methods run: r²SCAN) used 8.3 vCPU-minutes.", "Of these, the runs added for the analysis of the Fermi level (methods run: r²SCAN) used 8.3 vCPU-minutes.", "A calculation may also rest on runs that weren't added for it."]}}